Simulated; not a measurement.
{"material": "GaN with Mg on 4.17% of the cation sites and Si on 4.17% of the cation sites, stress-free", "series": ["Wurtzites with 2 Mg on cation sites and 2 Si on cation sites, in a cell of 48 formula units, stress-free: the host changes", "GaN with 2 Mg on cation sites and 2 X on cation sites, in a cell of 48 formula units, stress-free: the element X changes", "GaN with 2 X on cation sites and 2 Si on cation sites, in a cell of 48 formula units, stress-free: the element X changes", "GaN with n Mg on cation sites and n Si on cation sites, in a cell of 48 formula units, stress-free: the number n changes"], "method": "Plane-wave PAW DFT in our DFT code, with static nuclei, in a neutral periodic cell of 48 formula units, Ga44Mg2Si2N48. Structures were searched with the learned potential PET-MAD, which also proposed the steps, and relaxed on r²SCAN+rVV10's forces at the k-point (¼, ¼, ¼). Values in r²SCAN, PBEsol and LDA are each relaxed again in that functional, on its own lattice, and HSE06's are single points on the r²SCAN+rVV10 structures. Energies, gaps and charges are taken on four k-points that include Γ, after a search for lower electronic states, which also tries spin in the main method, and in the others if the gap is narrow. A gap is between the last filled and the first empty level there, a defect's included. The smooth cutoff is centred at 570 eV, or 510 eV in HSE06. The cell's size and c/a are free, and it keeps its hexagonal or cubic shape. The cations are in one fixed quasi-random arrangement. Coordinations are Hoppe's effective ones, with their weighted bond lengths. The layered structure is the wurtzite's own cell, relaxed with each column's mean buckling held at zero, so it needn't be a minimum. Rock salt and zinc blende have a quasi-random arrangement of their own. Two cells' levels are lined up by the mean electrostatic potential at their N atoms. There is no vibrational, surface or interface energy.", "known_errors": ["The checks against measurements give mean differences, for r²SCAN+rVV10 unless another method is named. Our marks were set beforehand. A value's is in brackets, and changes between compositions or stresses have to be within 50% of their size, with 80% going the right way.", "The lattice constant a, against AlScN and GaScN films: 0.8% off on 13 values (mark 1%); the changes are 31% off; 9 of 9 go the right way. This met our marks.", "The ratio c/a, against AlScN, AlBN, GaScN and ZnMgO films: 0.9% off on 20 values (mark 1.5%); the changes are 33% off; 12 of 12 go the right way. This met our marks.", "The HSE06 gap, against AlScN, AlBN, AlYN and ZnMgO films: 12% off on 13 values (mark 10%); the changes are 39% off; 7 of 8 go the right way. This missed our marks.", "The dopant's share past which rock salt is lower than wurtzite, against where it first appears in films: 33% off on 4 values (mark 25%). This missed our marks. It's 49% against 35 to 40% in AlScN, 37% against 58% in ZnMgO, and 19% against 30% in AlCrN.", "Other dopants weren't checked, nor the effects of vacancies or strain.", "VASP's r²SCAN+rVV10 differs by 1% on 7 energies (of 339 meV per formula unit on average).", "In undoped crystals, on 33 energies (of 350 meV per formula unit on average), the differences from the RPA are 3% for r²SCAN+rVV10, 5% for r²SCAN, 9% for PBEsol, 6% for LDA and 4% for HSE06.", "A doped cell's stress-free phases are searched twice, the second time harder. So a lower form may remain.", "Another quasi-random arrangement of the dopants changed 36 energies between phases by 5% on average, and 27 meV per formula unit at most."], "energy_over_the_wurtzite_phase_meV_per_formula_unit": {"layered hexagonal (held flat)": {"r²SCAN+rVV10": 475.2, "r²SCAN": 481.7, "PBEsol": 450.0, "LDA": 466.7, "HSE06": 476.5, "methods_agree_on_the_sign": "yes"}, "rock salt": {"r²SCAN+rVV10": 842.1, "r²SCAN": 896.2, "PBEsol": 802.2, "LDA": 819.0, "HSE06": 900.8, "methods_agree_on_the_sign": "yes"}, "zinc blende": {"r²SCAN+rVV10": 21.2, "r²SCAN": 21.6, "PBEsol": 18.9, "LDA": 18.3, "HSE06": 26.6, "methods_agree_on_the_sign": "yes"}}, "lowest_of_these": {"r²SCAN+rVV10": "wurtzite", "r²SCAN": "wurtzite", "PBEsol": "wurtzite", "LDA": "wurtzite", "HSE06": "wurtzite"}, "changes": {"from": "GaN, stress-free", "the layered hexagonal (held flat) phase's energy over the wurtzite phase's, in meV per formula unit": {"r²SCAN+rVV10": -15.0, "r²SCAN": -13.7, "PBEsol": -18.1, "LDA": -20.3, "HSE06": -13.2, "methods_agree_on_the_sign": "yes"}, "the rock salt phase's energy over the wurtzite phase's, in meV per formula unit": {"r²SCAN+rVV10": -49.2, "r²SCAN": -50.9, "PBEsol": -58.3, "LDA": -61.6, "HSE06": -54.3, "methods_agree_on_the_sign": "yes"}, "the zinc blende phase's energy over the wurtzite phase's, in meV per formula unit": {"r²SCAN+rVV10": 7.5, "r²SCAN": 7.6, "PBEsol": 7.3, "LDA": 7.5, "HSE06": 7.7, "methods_agree_on_the_sign": "yes"}, "the wurtzite phase's gap, in eV": {"r²SCAN+rVV10": 0.03, "r²SCAN": 0.04, "PBEsol": 0.02, "LDA": 0.02, "HSE06": 0.04, "methods_agree_on_the_sign": "too close to tell"}, "the wurtzite phase's last filled and first empty levels, in eV": {"HSE06": [0.0, 0.03]}}, "phases": {"wurtzite": {"search": "PET-MAD relaxed 51 starts, of which 51 kept this phase, and r²SCAN+rVV10 refined 2.", "r²SCAN+rVV10": {"a_A": 3.173, "c_A": 5.165, "c_over_a": 1.628, "mean_u": 0.3769, "least_and_most_buckling_of_a_column_A": [0.56, 0.74], "volume_per_cation_site_A3": 22.51, "by_element": {"Ga": {"coordination": 4.0, "bond_A": 1.943, "bader_charge_e": 1.67}, "Mg": {"coordination": 4.0, "bond_A": 2.034, "bader_charge_e": 1.7}, "Si": {"coordination": 4.0, "bond_A": 1.776, "bader_charge_e": 3.14}, "N": {"coordination": 3.9, "bond_A": 1.934, "bader_charge_e": -1.73}}}, "r²SCAN": {"a_A": 3.179, "c_A": 5.175}, "PBEsol": {"a_A": 3.178, "c_A": 5.177}, "LDA": {"a_A": 3.149, "c_A": 5.132}, "gap_eV": {"r²SCAN+rVV10": 2.4, "r²SCAN": 2.4, "PBEsol": 1.91, "LDA": 2.15, "HSE06": 3.3}}, "layered hexagonal (held flat)": {"r²SCAN+rVV10": {"a_A": 3.302, "c_A": 4.657, "c_over_a": 1.41, "mean_u": 0.5, "least_and_most_buckling_of_a_column_A": [0.0, 0.0], "volume_per_cation_site_A3": 21.99, "by_element": {"Ga": {"coordination": 3.6, "bond_A": 1.941, "bader_charge_e": 1.71}, "Mg": {"coordination": 4.1, "bond_A": 2.057, "bader_charge_e": 1.71}, "Si": {"coordination": 4.1, "bond_A": 1.826, "bader_charge_e": 3.12}, "N": {"coordination": 3.6, "bond_A": 1.936, "bader_charge_e": -1.76}}}, "r²SCAN": {"a_A": 3.303, "c_A": 4.697}, "PBEsol": {"a_A": 3.309, "c_A": 4.674}, "LDA": {"a_A": 3.28, "c_A": 4.626}, "gap_eV": {"r²SCAN+rVV10": 1.93, "r²SCAN": 1.9, "PBEsol": 1.43, "LDA": 1.71, "HSE06": 2.77}, "last_filled_and_first_empty_levels'_shifts_from_the_wurtzite_phase_eV": {"HSE06": [0.5, -0.03]}}, "rock salt": {"search": "PET-MAD relaxed 51 starts, of which 51 kept this phase, and r²SCAN+rVV10 refined 2.", "r²SCAN+rVV10": {"a_A": 4.202, "volume_per_cation_site_A3": 18.55, "by_element": {"Ga": {"coordination": 5.9, "bond_A": 2.101, "bader_charge_e": 1.76}, "Si": {"coordination": 6.0, "bond_A": 1.954, "bader_charge_e": 3.1}, "Mg": {"coordination": 6.0, "bond_A": 2.174, "bader_charge_e": 1.72}, "N": {"coordination": 5.9, "bond_A": 2.094, "bader_charge_e": -1.81}}}, "r²SCAN": {"a_A": 4.211}, "PBEsol": {"a_A": 4.213}, "LDA": {"a_A": 4.175}, "gap_eV": {"r²SCAN+rVV10": 1.21, "r²SCAN": 1.18, "PBEsol": 0.58, "LDA": 0.63, "HSE06": 1.97}, "last_filled_and_first_empty_levels'_shifts_from_the_wurtzite_phase_eV": {"HSE06": [0.12, -1.2]}}, "zinc blende": {"search": "PET-MAD relaxed 51 starts, of which 51 kept this phase, and r²SCAN+rVV10 refined 2.", "r²SCAN+rVV10": {"a_A": 4.483, "volume_per_cation_site_A3": 22.52, "by_element": {"Ga": {"coordination": 4.0, "bond_A": 1.943, "bader_charge_e": 1.65}, "Si": {"coordination": 4.0, "bond_A": 1.774, "bader_charge_e": 3.14}, "Mg": {"coordination": 4.0, "bond_A": 2.026, "bader_charge_e": 1.69}, "N": {"coordination": 3.9, "bond_A": 1.935, "bader_charge_e": -1.72}}}, "r²SCAN": {"a_A": 4.492}, "PBEsol": {"a_A": 4.492}, "LDA": {"a_A": 4.451}, "gap_eV": {"r²SCAN+rVV10": 1.98, "r²SCAN": 1.97, "PBEsol": 1.49, "LDA": 1.72, "HSE06": 2.88}, "last_filled_and_first_empty_levels'_shifts_from_the_wurtzite_phase_eV": {"HSE06": [0.22, -0.19]}}}, "r²SCAN+rVV10_structure_of_the_wurtzite_phase": {"cell_A": [[9.518, 0.0, 0.0], [0.0, 10.99, 0.0], [0.0, 0.0, 10.33]], "fractional_positions": {"Ga": "0.0000 0.0000 0.0002; 0.1674 0.2504 0.9991; 0.9994 0.1669 0.2501; 0.1680 0.4163 0.2504; 0.0023 0.9994 0.5001; 0.1702 0.2503 0.5005; 0.0003 0.1671 0.7498; 0.1675 0.4167 0.7465; 0.0011 0.4992 0.9988; 0.1674 0.7496 0.9992; 0.9998 0.6651 0.2509; 0.1663 0.9164 0.2519; 0.9996 0.5004 0.5024; 0.1642 0.7496 0.5012; 0.9991 0.6666 0.7501; 0.1674 0.9175 0.7512; 0.3337 0.9997 0.9997; 0.5007 0.2522 0.0001; 0.3343 0.1673 0.2506; 0.4974 0.4191 0.2515; 0.4962 0.2494 0.5025; 0.3352 0.1641 0.7506; 0.3351 0.4991 0.9991; 0.5016 0.7480 0.9988; 0.3336 0.6639 0.2510; 0.5026 0.9161 0.2519; 0.5012 0.7493 0.4984; 0.3329 0.6668 0.7461; 0.4987 0.9165 0.7503; 0.6666 0.0002 0.9996; 0.8328 0.2497 0.9991; 0.6664 0.1674 0.2510; 0.8344 0.4176 0.2505; 0.6645 0.9995 0.5010; 0.8330 0.2488 0.5015; 0.6646 0.1661 0.7491; 0.8316 0.4175 0.7495; 0.6655 0.5008 0.9997; 0.8317 0.7495 0.9998; 0.8312 0.9177 0.2519; 0.6673 0.5012 0.5000; 0.8340 0.7520 0.4982; 0.6684 0.6664 0.7483; 0.8339 0.9171 0.7498", "Mg": "0.3333 0.0000 0.5000; 0.4998 0.4175 0.7464", "Si": "0.3311 0.5017 0.5009; 0.6669 0.6663 0.2506", "N": "0.9982 0.9987 0.1886; 0.1660 0.2506 0.1881; 0.0013 0.1687 0.4385; 0.1782 0.4253 0.4422; 0.0001 0.0006 0.6890; 0.1674 0.2500 0.6885; 0.0001 0.1669 0.9388; 0.1681 0.4175 0.9356; 0.0011 0.4995 0.1886; 0.1677 0.7483 0.1887; 0.9981 0.6648 0.4381; 0.1604 0.9106 0.4362; 0.9999 0.4997 0.6894; 0.1652 0.7501 0.6893; 0.9989 0.6668 0.9401; 0.1658 0.9159 0.9408; 0.3350 0.9980 0.1890; 0.5020 0.2534 0.1903; 0.3329 0.1741 0.4344; 0.4864 0.4266 0.4438; 0.3328 0.9980 0.6969; 0.4996 0.2435 0.6867; 0.3341 0.1672 0.9410; 0.5012 0.4182 0.9447; 0.3323 0.5003 0.1877; 0.5128 0.7409 0.1932; 0.3329 0.6543 0.4419; 0.5063 0.9105 0.4358; 0.3253 0.5045 0.6694; 0.5013 0.7486 0.6860; 0.3342 0.6660 0.9364; 0.5009 0.9142 0.9411; 0.6669 0.0006 0.1878; 0.8322 0.2520 0.1881; 0.6653 0.1682 0.4387; 0.8335 0.4158 0.4377; 0.6673 0.9983 0.6895; 0.8331 0.2501 0.6894; 0.6664 0.1663 0.9386; 0.8327 0.4174 0.9400; 0.6668 0.5135 0.1956; 0.8198 0.7431 0.1936; 0.6681 0.6660 0.4224; 0.8330 0.9183 0.4387; 0.6740 0.5050 0.6832; 0.8339 0.7511 0.6861; 0.6675 0.6665 0.9371; 0.8335 0.9155 0.9397"}}, "run_times": ["one phase's search with PET-MAD, and its r²SCAN+rVV10 relaxations in our DFT code, 6 runs (96 atoms): 99 to 213 s each on 8 vCPUs (AMD EPYC).", "one route's r²SCAN+rVV10 relaxations and elastic bands in our DFT code, with starts and steps from PET-MAD (96 atoms): 895 s on 8 vCPUs (AMD EPYC).", "r²SCAN+rVV10 single points in our DFT code, with a search for lower electronic states and Bader charges (96 atoms): 356 s on 16 vCPUs (AMD EPYC).", "the phases, bands and saddle relaxed again in r²SCAN, in our DFT code, with steps from PET-MAD (96 atoms): 517 s on 8 vCPUs (AMD EPYC).", "r²SCAN single points in our DFT code, with a search for lower electronic states (96 atoms): 96 s on 16 vCPUs (Intel Xeon).", "the phases, bands and saddle relaxed again in PBEsol, in our DFT code, with steps from PET-MAD (96 atoms): 309 s on 8 vCPUs (AMD EPYC).", "PBEsol single points in our DFT code, with a search for lower electronic states (96 atoms): 127 s on 16 vCPUs (AMD EPYC).", "the phases, bands and saddle relaxed again in LDA, in our DFT code, with steps from PET-MAD (96 atoms): 312 s on 8 vCPUs (AMD EPYC).", "LDA single points in our DFT code, with a search for lower electronic states (96 atoms): 75 s on 16 vCPUs (AMD EPYC).", "HSE06 single points in our DFT code, with a search for lower electronic states (96 atoms): 56 s on one H200."]}